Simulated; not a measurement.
{"formula": "La2PdZn7", "space_group": "P-4m2", "property": "electric field gradients and quadrupole couplings", "method": {"name": "r²SCAN", "program": "our DFT code", "known_error": "In our tests on 74 crystals, 83 quadrupole couplings of various elements lay typically 10% from the measured ones, and within 25% four times in five, though small ones can be far off."}, "notes": ["The gradients are for atoms at rest. Vzz is the tensor's principal value of largest size. A coupling is the size of eQVzz/h, for the isotope's tabulated quadrupole moment Q (Stone, IAEA, INDC(NDS)-0833, 2021). A site's number counts its element's sites in the structure's order.", "The gradient at Pd is what is left of large parts that cancel. In our repeats of gradients over 0.3 × 10²¹ V/m² that passed our other checks, our DFT code's and VASP's sizes differed by over a quarter at 3 of 36 sites of Pd and 12 of 55 of Pt."], "caution": "Some of these results are doubtful; see the notes after them.", "structure": {"cell": {"a": 4.395, "c": 10.011}, "sites": [["La", "2g", 0, 0.5, 0.2457], ["Pd", "1a", 0, 0, 0], ["Zn", "1b", 0.5, 0.5, 0], ["Zn", "1c", 0.5, 0.5, 0.5], ["Zn", "1d", 0, 0, 0.5], ["Zn", "2g", 0, 0.5, 0.6274], ["Zn", "2g", 0, 0.5, 0.8738]], "relaxed_in": "r²SCAN", "starting_structure": "a calculated one from the Alexandria database"}, "values": {"sites": {"La": {"Vzz_1e21_V_per_m2": -4.82, "asymmetry": 0.66, "Vzz_axis": "at right angles to c", "isotope": "139La", "quadrupole_coupling_size_MHz": 24.0, "highest_NQR_line_MHz": 4.91}, "Pd": {"Vzz_1e21_V_per_m2": 9.01, "asymmetry": 0.0, "isotope": "105Pd", "quadrupole_coupling_size_MHz": 144, "highest_NQR_line_MHz": 43.1}, "Zn1": {"Vzz_1e21_V_per_m2": -1.09, "asymmetry": 0.0, "isotope": "67Zn", "quadrupole_coupling_size_MHz": 3.2, "highest_NQR_line_MHz": 0.961}, "Zn2": {"Vzz_1e21_V_per_m2": -1.1, "asymmetry": 0.0, "isotope": "67Zn", "quadrupole_coupling_size_MHz": 3.23, "highest_NQR_line_MHz": 0.97}, "Zn3": {"Vzz_1e21_V_per_m2": -1.55, "asymmetry": 0.0, "isotope": "67Zn", "quadrupole_coupling_size_MHz": 4.56, "highest_NQR_line_MHz": 1.37}, "Zn4": {"Vzz_1e21_V_per_m2": 0.64, "asymmetry": 0.35, "isotope": "67Zn", "quadrupole_coupling_size_MHz": 1.89, "highest_NQR_line_MHz": 0.555}, "Zn5": {"Vzz_1e21_V_per_m2": 0.89, "asymmetry": 0.21, "isotope": "67Zn", "quadrupole_coupling_size_MHz": 2.63, "highest_NQR_line_MHz": 0.783}}}, "ground_state": {"method": "r²SCAN", "program": "our DFT code", "energy_above_hull_meV_per_atom": 31, "magnetic_order": "none"}, "notes_on_the_results": {"notes": ["At Pd, Zn1, Zn2, Zn3, Zn4 and Zn5, a coarser mesh of k-points may change the gradient by up to a quarter, or by 0.04 × 10²¹ V/m² where it is small."]}, "run_times": {"this_property": ["Our DFT code, r²SCAN single point with electric field gradients (10 atoms, 2,028 k-points): 17 s on 16 vCPUs (AMD EPYC).", "Our DFT code, r²SCAN single point with electric field gradients (10 atoms, 968 k-points): 1.8 min on 4 vCPUs (Intel Xeon).", "Together these used 12 vCPU-minutes."]}}